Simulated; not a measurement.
{"formula": "Zr2N2S", "space_group": "P-3m1", "property": "pair of antisites", "of": {"defect": "N and S on each other's sites", "charge": 0}, "method": {"name": "r²SCAN supercell, relaxed in a fixed cell", "program": "dft", "known_error": "It wasn't checked against measurement; in our tests larger cells changed it by up to 0.52 eV, and may change it by more where the two atoms aren't neighbours or leave their sites."}, "notes": ["Two nearby atoms of unlike elements, from among N and S, were exchanged in a supercell of 90 atoms that repeats every 10.9 Å, and all atoms were relaxed in the fixed cell.", "Only the neutral defect was calculated, though in a crystal with a gap a charged one may cost less.", "The remaining notes are on the crystal's structure and ground state.", "A real form can lie above another if it is made at high pressure or temperature. DFT can also misrank two forms, as r²SCAN puts rutile above anatase, and hcp Co above bcc."], "caution": "Some of these results are doubtful; see the notes after them.", "structure": {"cell": {"a": 3.618, "c": 6.439}, "sites": [["Zr", "2d", "1/3", "2/3", 0.296], ["N", "2d", "1/3", "2/3", 0.6342], ["S", "1a", 0, 0, 0]], "relaxed_in": "r²SCAN", "starting_structure": "a measured one from the Crystallography Open Database"}, "values": {"energy_to_exchange_two_nearby_atoms_eV": 4.95}, "ground_state": {"method": "r²SCAN", "program": "dft", "energy_above_hull_meV_per_atom": 11, "magnetic_order": "none"}, "notes_on_the_results": {"notes": ["The pair is N–S (3.15 Å), whose exchange takes 4.95 eV.", "The mean distance to the atoms that were nearest to each site goes from 2.15 to 2.43 Å with S on N's site (4 Zr, which end at 2.37 to 2.53 Å) and from 2.99 to 2.99 Å with N on S's site (6 Zr, 1 S and 5 N, which end at 2.19 to 3.66 Å). Those atoms are each site's nearest before the swap, and needn't be so afterwards. The distances that shorten by 0.4 Å or more, to under 3.6 Å, are 3 N–Zr from 2.83 to 2.19 Å and 1 N–N from 3.15 to 2.75 Å. One N atom moves by 0.7 Å.", "The crystal's gap in r²SCAN is 0.89 eV, and the swap leaves no level deep in it, and no free electrons or holes.", "A learned potential (PET-OMat) gave DFT its first guess, and found no other low minimum by pushing the atoms around this pair, leaving aside any in which it goes back. The relaxation kept any symmetry that the pair has, which may be all that stops its atoms from going back.", "The remaining notes are on the crystal's structure and ground state.", "The crystal lies 11 meV per atom above another structure of this formula, a measured one (COD 4124514) in space group P6_3/mmc.", "At its size, the gap in r²SCAN is typically 20 to 40% too narrow, by our tests, and can be under half the real one."]}, "run_times": {"this_property": ["The learned potential PET-OMat, relaxations of a supercell with an antisite pair (90 atoms, 1 defect position): 42 s on 16 vCPUs (AMD EPYC).", "r²SCAN relaxation in a fixed cell, 2 runs (90 atoms, 9 k-points): 34 s (5 steps) and 47 s (6 steps) on 16 vCPUs (AMD EPYC).", "r²SCAN single point, 3 runs (90 atoms): from 43 s (18 k-points) to 57 s (9 k-points, spin-polarised) on 16 vCPUs (AMD EPYC), summing to 2.5 min.", "r²SCAN single point, 2 runs (5 atoms): 6 s (162 k-points) and 9 s (324 k-points) on 4 vCPUs (AMD EPYC).", "Together these used 74 vCPU-minutes.", "Its runs, timed or not, include those on the perfect crystal."]}}